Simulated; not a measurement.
{"formula": "SrLa4Co2", "space_group": "P-1", "property": "magnetic ground state among collinear orders", "method": {"name": "r²SCAN", "program": "dft", "known_error": "On metals of V to Ni other than oxides and halides in our tests, it told rightly whether a magnet has a net moment or is an antiferromagnet in 82 of 96, made strong magnets' net moments 14% too large on average, and gave moments to 13 of 22 that have no magnetic order. Its competing phases and elements may have used any of our builds. Put on one zero, their energies agreed within 0.13 meV per atom in nine of ten, but about one magnetic run in fifty ended in another state."}, "notes": ["The moments are spins alone, and a site's is that within a sphere whose radius is about 0.4 of its atom's shortest bond.", "r²SCAN puts the magnetic metals Cr, Fe and Co too low in energy beside many of their compounds, so one that has been made can seem unstable, most of all where that element is among its competing phases.", "Plain r²SCAN's moments in the antiferromagnetic metals that we tested were about right where the measured ones are large, but 1 to 2 μB too high where those are about 2 μB or less. Plain r²SCAN also gives moments, small or large, to many metals that have no magnetic order."], "caution": "Some of these results are doubtful; see the notes after them.", "values": {"magnetic_order": "antiferromagnetic", "kind_of_order_is_decided_in_this_method": true, "net_moment_μB_per_formula_unit": 0.0, "site_moments_μB": {"Co": [0.44, -0.44]}}, "structure": {"cell": {"a": 4.064, "b": 5.891, "c": 10.314, "alpha": 79.35, "beta": 82.82, "gamma": 86.96}, "sites": [["Sr", "1a", 0, 0, 0], ["La", "2i", 0.1614, 0.1325, 0.6128], ["La", "2i", 0.4132, 0.4388, 0.2719], ["Co", "2i", 0.2259, 0.6458, 0.544]], "relaxed_in": "r²SCAN", "starting_structure": "a calculated one from the Alexandria database"}, "ground_state": {"method": "r²SCAN", "program": "dft", "energy_above_hull_meV_per_atom": 102}, "notes_on_the_results": {"notes": ["By their coarse meshes of k-points, the list's energies can be several meV off.", "The crystal's relaxation began in space group C2/m with 7 atoms in the primitive cell, and didn't keep that symmetry.", "Spins are opposed in half of the Co–Co pairs at 2.90 Å and in all at 4.06 Å. The spins form alternating (111) layers, 3.4 Å apart. DFT often gives a metal weak moments that the real one lacks, so this one's may not be real.", "This is the lowest state found from 26 collinear starts. The list's distances and energies, per Co, are from rougher runs with fewer k-points, on one structure from earlier in the search, far from the final one. The order that ends lowest has half at 2.93 Å and half at 4.58 Å opposed. With the two compared states relaxed and with the full k-points, this state lies 95 meV per Co below parallel spins.", "This order ends lower than any in the list, after a relaxation that strains the crystal by up to 18.5% and shifts atoms by up to 0.91 Å.", "This order's structure is far from that of the state with which it's compared, and no relaxation from it ended with parallel spins, so their difference needn't be a coupling of the spins."]}}